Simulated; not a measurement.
{"series": "Crystals in Pm-3m with 1 Be and 1 X in the primitive cell (further candidates)", "what_changes": "the element X, and at times its site or the structure's type", "about": "These values are gathered from the members' own records, and the series may have further members that aren't given here. A pair of members is compared in the methods that have both. The methods disagree on it if two put it in opposite orders, each by more than any stated margin, and it's otherwise too close to tell if one is within that margin. Signs are counted likewise. A percentage is null where the mean size is within the margin. Agreement between methods doesn't show that they're right.", "quantities": [{"quantity": "the mean ρλ at 295 K, in 1e-16 Ω m²", "methods_and_checks": ["Plane-wave PAW DFT, on perfect crystals, each at its functional's own 0 K lattice."], "members": [{"member": "NiBe (space group Pm-3m)", "note": "Its lattice has imaginary harmonic phonons at 295 K in r²SCAN, PBEsol and RPBE, of up to 0.86i meV. Whether the real crystal keeps this structure wasn't calculated.", "r²SCAN": 7.65, "PBEsol": 7.16, "RPBE": 7.32, "r²SCAN with spin–orbit coupling": 7.65, "LAK": 8.64, "TASK": 7.37, "HSE06": 9.01}, {"member": "CuBe (space group Pm-3m)", "r²SCAN": 6.35, "PBEsol": 6.32, "RPBE": 6.56, "r²SCAN with spin–orbit coupling": 6.35, "LAK": 6.35, "TASK": 6.34, "HSE06": 6.34}, {"member": "RhBe (space group Pm-3m)", "note": "In HSE06 the program warned of a possible lower state, with a gap or unpaired spins, though true metals can get that warning too. A search of the primitive cell found none.", "r²SCAN": 5.48, "PBEsol": 5.23, "RPBE": 5.51, "r²SCAN with spin–orbit coupling": 5.44, "LAK": 5.64, "TASK": 5.54, "HSE06": 6.23}, {"member": "PdBe (space group Pm-3m)", "note": "Its lattice has imaginary harmonic phonons at 295 K in r²SCAN, PBEsol, RPBE and r²SCAN with spin–orbit coupling, of up to 2.4i meV. Whether the real crystal keeps this structure wasn't calculated.", "r²SCAN": 7.97, "PBEsol": 8.06, "RPBE": 8.04, "r²SCAN with spin–orbit coupling": 8.03, "LAK": 8.01, "TASK": 7.64, "HSE06": 8.44}], "agreement": {"margin": 0.05, "all methods": {"on_each_member's_sign": {"agree": 4, "disagree": 0}, "on_each_pair's_order": {"agree": 5, "disagree": 1}}, "PBEsol against r²SCAN": {"on_each_member's_sign": {"agree": 4, "disagree": 0}, "on_each_pair's_order": {"agree": 6, "disagree": 0}, "mean_difference": -0.17, "mean_absolute_difference_as_percent_of_the_mean_size": 3.1, "mean_absolute_difference_in_changes_between_members_as_percent_of_their_mean_size": 22.3}, "RPBE against r²SCAN": {"on_each_member's_sign": {"agree": 4, "disagree": 0}, "on_each_pair's_order": {"agree": 6, "disagree": 0}, "mean_difference": -0.005, "mean_absolute_difference_as_percent_of_the_mean_size": 2.3, "mean_absolute_difference_in_changes_between_members_as_percent_of_their_mean_size": 18.9}, "r²SCAN with spin–orbit coupling against r²SCAN": {"on_each_member's_sign": {"agree": 4, "disagree": 0}, "on_each_pair's_order": {"agree": 6, "disagree": 0}, "mean_difference": 0.005, "mean_absolute_difference_as_percent_of_the_mean_size": 0.4, "mean_absolute_difference_in_changes_between_members_as_percent_of_their_mean_size": 3.4}, "LAK against r²SCAN": {"on_each_member's_sign": {"agree": 4, "disagree": 0}, "on_each_pair's_order": {"agree": 5, "disagree": 1}, "mean_difference": 0.297, "mean_absolute_difference_as_percent_of_the_mean_size": 4.3, "mean_absolute_difference_in_changes_between_members_as_percent_of_their_mean_size": 35.2}, "TASK against r²SCAN": {"on_each_member's_sign": {"agree": 4, "disagree": 0}, "on_each_pair's_order": {"agree": 6, "disagree": 0}, "mean_difference": -0.14, "mean_absolute_difference_as_percent_of_the_mean_size": 2.5, "mean_absolute_difference_in_changes_between_members_as_percent_of_their_mean_size": 16.4}, "HSE06 against r²SCAN": {"on_each_member's_sign": {"agree": 4, "disagree": 0}, "on_each_pair's_order": {"agree": 5, "disagree": 1}, "mean_difference": 0.642, "mean_absolute_difference_as_percent_of_the_mean_size": 9.4, "mean_absolute_difference_in_changes_between_members_as_percent_of_their_mean_size": 50.1}}}, {"quantity": "the bulk's mean phonon-limited resistivity at 295 K, in µΩ cm", "methods_and_checks": ["Plane-wave PAW DFT, on perfect crystals, each at its functional's own 0 K lattice. The linearised Boltzmann equation was solved with harmonic phonons and their couplings from density-functional perturbation theory. It leaves out thermal expansion, anharmonicity, defects, and scattering by other electrons or by spins. A mean resistivity is that of the mean conductivity. A mean free path is the Fermi surface's ρλ over the resistivity, unless it's weighted by the current. This method missed its lab check. At room temperature the main method differed from the measured phonon-limited resistivities of 10 compounds by a factor of 1.6 on average (7 too low). Studies of one compound can differ by 70%. It differed from 16 less certain values, most of which include defects' resistance, by a factor of 1.9 on average (15 too low)."], "members": [{"member": "NiBe (space group Pm-3m)", "note": "Its lattice has imaginary harmonic phonons at 295 K in r²SCAN, PBEsol and RPBE, of up to 0.86i meV. Whether the real crystal keeps this structure wasn't calculated."}, {"member": "CuBe (space group Pm-3m)", "r²SCAN": 3.84, "PBEsol": 3.99, "RPBE": 4.4}, {"member": "RhBe (space group Pm-3m)", "r²SCAN": 5.98, "PBEsol": 5.94, "RPBE": 6.61, "r²SCAN with spin–orbit coupling": 6.49}, {"member": "PdBe (space group Pm-3m)", "note": "Its lattice has imaginary harmonic phonons at 295 K in r²SCAN, PBEsol, RPBE and r²SCAN with spin–orbit coupling, of up to 2.4i meV. Whether the real crystal keeps this structure wasn't calculated."}], "agreement": {"margin": 0.05, "all methods": {"on_each_member's_sign": {"agree": 2, "disagree": 0}, "on_each_pair's_order": {"agree": 1, "disagree": 0}}, "PBEsol against r²SCAN": {"on_each_member's_sign": {"agree": 2, "disagree": 0}, "on_each_pair's_order": {"agree": 1, "disagree": 0}, "mean_difference": 0.055, "mean_absolute_difference_as_percent_of_the_mean_size": 1.9, "mean_absolute_difference_in_changes_between_members_as_percent_of_their_mean_size": 8.9}, "RPBE against r²SCAN": {"on_each_member's_sign": {"agree": 2, "disagree": 0}, "on_each_pair's_order": {"agree": 1, "disagree": 0}, "mean_difference": 0.595, "mean_absolute_difference_as_percent_of_the_mean_size": 12.1, "mean_absolute_difference_in_changes_between_members_as_percent_of_their_mean_size": 3.3}}}, {"quantity": "the mean resistivity of a 10 nm square line with diffuse walls at 295 K, in µΩ cm", "methods_and_checks": ["Plane-wave PAW DFT, on perfect crystals, each at its functional's own 0 K lattice. Each film or square line is a flawless single crystal at 295 K, with the bulk's bands, and with walls that are assumed to scatter every electron diffusely. Grain boundaries, liners, surface states and confinement are left out, so the narrowest widths only show that model's limit. It's solved in the relaxation-time approximation, in which each state takes the transport time of the nearest patch of the Fermi surface in the bulk's full Boltzmann solution for scattering by phonons. A mean is over 192 evenly spread orientations, as for long grains in series. This model passed its lab check on elemental metals' films. With diffuse faces the main method differed from 16 measured rises in resistivity of thin single-crystal films, of 6 elemental metals and nearly all from one laboratory, by 39% on average (12 too low), where our limit for passing is 50%, and gave about half of the one magnet's. It differed from 12 less certain values by a factor of 1.5 on average. An earlier study of this model missed a stricter limit on more films. Lines are unchecked. No compound has a firm check."], "members": [{"member": "CuBe (space group Pm-3m)", "r²SCAN": 10.1, "PBEsol": 10.2, "RPBE": 10.8}, {"member": "RhBe (space group Pm-3m)", "r²SCAN": 11.3, "PBEsol": 11.1, "RPBE": 12.0, "r²SCAN with spin–orbit coupling": 11.8}], "agreement": {"margin": 0.2, "all methods": {"on_each_member's_sign": {"agree": 2, "disagree": 0}, "on_each_pair's_order": {"agree": 1, "disagree": 0}}, "PBEsol against r²SCAN": {"on_each_member's_sign": {"agree": 2, "disagree": 0}, "on_each_pair's_order": {"agree": 1, "disagree": 0}, "mean_difference": -0.05, "mean_absolute_difference_as_percent_of_the_mean_size": 1.4, "mean_absolute_difference_in_changes_between_members_as_percent_of_their_mean_size": 25.0}, "RPBE against r²SCAN": {"on_each_member's_sign": {"agree": 2, "disagree": 0}, "on_each_pair's_order": {"agree": 1, "disagree": 0}, "mean_difference": 0.7, "mean_absolute_difference_as_percent_of_the_mean_size": 6.5, "mean_absolute_difference_in_changes_between_members_as_percent_of_their_mean_size": 0.0}}}]}